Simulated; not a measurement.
{"formula": "Pt5ZnTe", "space_group": "P4/mmm", "property": "optical response and colour of a metal", "method": {"name": "r²SCAN", "program": "dft", "known_error": "In our tests on 21 metals, its reflectance near 633 nm missed the measured one by 4 percentage points in the median, but by 19 to 28 in copper, TiN and AuAl₂, and in an earlier test by 38 in VN."}, "notes": ["The spectrum is that of independent particles, without local fields or spin–orbit coupling. The free electrons' damping isn't calculated, but taken as 0.1 eV. The transitions between bands are smeared by 0.1 eV, and their lifetimes, which would smooth peaks and dips, are left out.", "A reflectance is a flat surface's at normal incidence, and the colour is that of its mirror reflection in daylight. They and ε are means over polarisations. The film is free-standing and has that mean ε, and the sunlight is AM1.5G. The sphere is far smaller than the wavelength, and a value for a range is a mean over photon energy.", "The lowest plasmon is taken as the first energy at which ε₁ rises through zero with an ε₂ under 2, or under 5 if that zero is sharp. The strongest peak of energy loss can lie far higher. Over 8 eV ε₁ often grazes zero, so the plasmon can be many eV wide, and another zero could have counted. Its energy hasn't been tested against measurement."], "values": {"unscreened_plasma_energy_of_free_electrons_eV": 2.55, "least_unscreened_plasma_energy_over_polarisations_eV": 2.41, "polarisation_of_plasmon_and_onset": "none, as they are those of the mean ε", "lowest_plasmon_eV": 22.96, "interband_onset_eV": null, "reflectance_percent": {"450 nm": 61, "550 nm": 72, "633 nm": 71, "650 nm": 71}, "permittivity_at_633_nm": {"ε1": -17, "ε2": 34}, "interband_ε2": {"0.5 eV": 49, "0.75 eV": 63, "1 eV": 66, "1.25 eV": 89, "1.5 eV": 60, "2 eV": 32, "3 eV": 13, "5 eV": 5.8}, "plasmonic_quality_−ε1/ε2_at_633_nm": 0.5, "colour_CIELAB": {"L*": 87, "a*": -2, "b*": 8, "C*": 8}, "sunlight_absorbed_by_an_opaque_piece_percent": 31, "daylight_through_a_10_nm_film_percent": 15, "width_of_hyperbolic_range_eV": 0.0, "absorption_of_a_small_sphere_in_water_um2_per_um3": {"400 to 700 nm": 13, "700 to 1350 nm": 2.2}, "mean_interband_ε2_from_800_to_2500_nm": 69}, "structure": {"cell": {"a": 3.962, "c": 7.51}, "sites": [["Pt", "1a", 0, 0, 0], ["Pt", "4i", 0, 0.5, 0.2548], ["Zn", "1c", 0.5, 0.5, 0], ["Te", "1b", 0, 0, 0.5]], "relaxed_in": "r²SCAN", "starting_structure": "a calculated one from the Open Quantum Materials Database"}, "ground_state": {"method": "r²SCAN", "program": "dft", "energy_above_hull_meV_per_atom": 47, "magnetic_order": "none"}, "notes_on_the_results": {"notes": ["The free electrons' plasma energy is 2.55 eV (2.6 across c and 2.4 along c). The mean ε₁ first rises through zero at 0.25 eV, but with an ε₂ of 47 that is too damped to count as a plasmon. The lowest zero that is sharp, or has little loss, is the plasmon at 22.96 eV.", "Up to 8 eV, the mean ε₂ of the transitions between bands has a local peak of 89 at 1.2 eV. It is already over 1 at 0.3 eV, the lowest energy that is looked at, so no onset is given. A clear window, in which it stays under 1 just above the plasmon, is looked for only where the plasmon lies under 5 eV.", "At 633 nm, depending on the polarisation, it reflects 68% across c and 78% along c, a contrast of 9 points by the unrounded values.", "The absorption of a small sphere of it in water has no strong, clear peak between 0.5 and 5 eV, but rises to 76 μm² per μm³ by 5 eV. The sphere's plasmon needs ε₁ near −3.5 and a small ε₂.", "From 6.59 eV to 6.99 eV, ε₁ is negative for one polarisation and positive for another, and that is the widest of several such stretches. But to count as hyperbolic it has to be larger in size than ε₂ in both, and no such range is 0.05 eV wide. Within that stretch it comes nearest at 6.97 eV, where ε is −0.21 + 5.5i across c and 0.29 + 6.8i along c."]}, "run_times": {"this_property": ["r²SCAN single point with independent-particle optics (7 atoms, 486 k-points, 121 bands, k·p interpolation between the k-points): 81 s on 4 vCPUs (AMD EPYC)."]}}